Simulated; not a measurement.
{"formula": "PdAuS2", "space_group": "R-3m", "property": "optical response and colour of a metal", "method": {"name": "r²SCAN", "program": "dft", "known_error": "In our tests on 21 metals, its reflectance near 633 nm missed the measured one by 4 percentage points in the median, but by 19 to 28 in copper, TiN and AuAl₂, and in an earlier test by 38 in VN."}, "notes": ["The spectrum is that of independent particles, without local fields or spin–orbit coupling. The free electrons' damping isn't calculated, but taken as 0.1 eV. The transitions between bands are smeared by 0.1 eV, and their lifetimes, which would smooth peaks and dips, are left out.", "A reflectance is a flat surface's at normal incidence, and the colour is that of its mirror reflection in daylight. They and ε are means over polarisations. The film is free-standing and has that mean ε, and the sunlight is AM1.5G. The sphere is far smaller than the wavelength, and a value for a range is a mean over photon energy. The dip is the lowest clear local minimum from 390 to 750 nm, and its place is only rough.", "r²SCAN puts the filled d bands of Au too high, so any transitions from them begin too low, in a true metal by some tenths of an eV. These are the figures of the magnetic order that is given, and can change much with that order. The plasma energy and colour can be far off if the moments are false.", "The lowest plasmon is taken as the first energy at which ε₁ rises through zero with an ε₂ under 2, or under 5 if that zero is sharp. The strongest peak of energy loss can lie far higher."], "caution": "The crystal's structure or ground state is in some doubt; see the notes after the results.", "structure": {"cell": {"a": 3.63, "c": 21.135}, "sites": [["Pd", "3a", 0, 0, 0], ["Au", "3b", 0, 0, 0.5], ["S", "6c", 0, 0, 0.392]], "relaxed_in": "r²SCAN", "starting_structure": "a calculated one from the Alexandria database"}, "values": {"unscreened_plasma_energy_of_free_electrons_eV": 3.21, "least_unscreened_plasma_energy_over_polarisations_eV": 3.1, "polarisation_of_plasmon_and_onset": "none, as they are those of the mean ε", "lowest_plasmon_eV": 1.12, "interband_onset_eV": null, "width_of_clear_window_above_plasmon_eV": 0.0, "reflectance_percent": {"450 nm": 41, "550 nm": 41, "633 nm": 45, "650 nm": 45}, "permittivity_at_633_nm": {"ε1": 4.3, "ε2": 15}, "dip_in_reflectance": {"wavelength_nm": 560, "reflectance_percent": 40}, "interband_ε2": {"0.5 eV": 35, "0.75 eV": 10, "1 eV": 2.8, "1.25 eV": 2.5, "1.5 eV": 8.3, "2 eV": 14, "3 eV": 11, "5 eV": 5.8}, "colour_CIELAB": {"L*": 71, "a*": 3, "b*": -1, "C*": 3}, "sunlight_absorbed_by_an_opaque_piece_percent": 56, "daylight_through_a_10_nm_film_percent": 35, "width_of_hyperbolic_range_eV": 0.05, "absorption_of_a_small_sphere_in_water_um2_per_um3": {"400 to 700 nm": 16, "700 to 1350 nm": 8.2}, "mean_interband_ε2_from_800_to_2500_nm": 8.5}, "ground_state": {"method": "r²SCAN", "program": "dft", "energy_above_hull_meV_per_atom": 93, "magnetic_order": "antiferromagnetic", "kind_of_order_is_decided_in_this_method": false}, "notes_on_the_results": {"notes": ["The free electrons' plasma energy is 3.21 eV (3.1 across c and 3.4 along c). With the transitions between bands, the lowest plasmon lies at 1.12 eV, where the mean ε₁ rises through zero and ε₂, with the free electrons' part, is 2.5. With such a loss a zero counts only if its width is under a fifth of its energy, and this one's width is 0.11 eV, which depends on the assumed damping. By axis, the lowest plasmons are: 1.04 eV across c and 1.21 eV along c.", "Up to 8 eV, the mean ε₂ of the transitions between bands has local peaks of 16 at 1.9 eV and 9.3 at 5.5 eV. It is already over 1 at 0.3 eV, the lowest energy that is looked at, so no onset is given. It is over 1 at the plasmon, so no clear window, in which it would stay under 1, opens there.", "At 633 nm, by axis, ε is 6.2 + 13i across c and 0.40 + 19i along c. Depending on the polarisation, it reflects 41% across c and 53% along c, a contrast of 12 points.", "Between 0.5 and 5 eV, a small sphere of it in water absorbs with its most prominent peak at 1.16 eV, where its cross-section for each volume is 22 μm² per μm³ and ε is −3.4 + 2.2i for the polarisation that absorbs most. By 5 eV that cross-section has risen further, to 40. The sphere's plasmon needs ε₁ near −3.5 and a small ε₂.", "From 1.12 eV to 1.17 eV the crystal is hyperbolic: ε₁ is negative for one polarisation and positive for another, and in both larger in size than ε₂. The loss matters least at 1.16 eV, where ε is 4.1 + 2.5i across c and −3.4 + 2.2i along c. Its lower end is set by the positive ε₁, and just beyond it ε is 2.4 + 2.7i across c. Its upper end is set by the negative ε₁, and just beyond it ε is −2.0 + 2.2i along c.", "The remaining notes are on the crystal's structure and ground state.", "The magnetic order is undecided, since the lowest states are too close to rank with confidence. Only some starts reach its moments, and DFT often gives such a metal moments that the real one lacks, so this one's may not be real."]}, "run_times": {"this_property": ["r²SCAN single point with independent-particle optics (8 atoms, 1,568 k-points, 107 bands, k·p interpolation between the k-points, spin-polarised): 49 s on 16 vCPUs (AMD EPYC)."]}}